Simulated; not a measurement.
{"formula": "ZrVO4", "space_group": "P2_1/c", "property": "band gap", "method": {"name": "HSE06, without phonons or spin–orbit coupling", "program": "dft", "known_error": "In our tests on seven magnetic oxides of Ti or V, HSE06's gap was 0.9 to 2.2 eV wider than the measured one."}, "notes": ["Whether the gap is direct is judged in the zone of the magnetic cell, which is twice as large as the crystal's primitive cell and folds its bands.", "HSE06 can hold up moments and open a false gap in a compound that is really a metal, as many with one d electron or a mixed valence are.", "The remaining notes are on the crystal's structure and ground state.", "r²SCAN+U can choose the wrong magnetic order, or give one to a crystal that really has none.", "A U can give moments to a compound with one d electron that really has none, as it does the metal SrVO₃, and VO₂, whose ions really pair."], "values": {"band_gap_eV": 2.36, "gap_type": "indirect", "least_direct_gap_eV": 2.45, "sizes_of_the_largest_moments_within_atomic_spheres_μB": {"V": 0.82}}, "structure": {"cell": {"a": 5.568, "b": 4.684, "c": 5.591, "beta": 111.69}, "sites": [["Zr", "2a", 0, 0, 0], ["V", "2d", 0.5, 0, 0.5], ["O", "4e", 0.1617, 0.1743, 0.3641], ["O", "4e", 0.3677, 0.7141, 0.66]], "relaxed_in": "r²SCAN+U (U = 1 eV on V)", "starting_structure": "a calculated one from the Alexandria database"}, "ground_state": {"method": "r²SCAN+U", "program": "dft", "energy_above_hull_meV_per_atom": 92, "band_gap_eV": 0.84, "magnetic_order": "antiferromagnetic"}, "notes_on_the_results": {"notes": ["The remaining notes are on the crystal's structure and ground state.", "Another structure of this formula, one from Alexandria in space group P2/c, lies 86 meV per atom below the crystal."]}, "run_times": {"this_property": ["HSE06 single point with band energies (24 atoms, 32 k-points, bands at 6 k-points, spin-polarised): 86 s on 16 vCPUs (AMD EPYC)."]}}